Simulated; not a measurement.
{"formula": "Zn3V2TeO10", "space_group": "P2_1/c", "property": "band gap under pressure", "method": {"name": "r²SCAN, from cells of slightly less and more volume with the shape and atoms relaxed, at 0 K", "program": "dft", "known_error": "In our tests of r²SCAN on nine mostly stiff crystals without moments, the gap's dE/d ln V was on average 1.0 eV from the measured one and its dE/dP 7 meV per GPa, though a soft crystal's error per GPa can be many times that."}, "notes": ["The slopes leave out spin–orbit coupling, which can change them.", "The remaining notes are on the crystal's structure and ground state.", "In our tests on thirteen oxides of pentavalent V, the gap in r²SCAN was from 13% narrower than the measured one to 30% wider, and more often wider."], "caution": "Some of these results are doubtful; see the notes after them.", "structure": {"cell": {"a": 5.247, "b": 30.438, "c": 5.499, "beta": 98.67}, "sites": [["Zn", "4e", 0.0793, 0.2267, 0.2163], ["Zn", "4e", 0.1933, 0.0581, 0.3541], ["Zn", "4e", 0.2776, 0.6297, 0.2309], ["V", "4e", 0.2533, 0.5551, 0.7808], ["V", "4e", 0.4273, 0.7055, 0.7702], ["Te", "4e", 0.1724, 0.1311, 0.9272], ["O", "4e", 0.0146, 0.1641, 0.1588], ["O", "4e", 0.105, 0.5848, 0.5147], ["O", "4e", 0.1162, 0.5789, 0.0171], ["O", "4e", 0.1848, 0.5018, 0.7608], ["O", "4e", 0.1851, 0.7397, 0.6426], ["O", "4e", 0.3023, 0.2309, 0.5665], ["O", "4e", 0.3154, 0.6683, 0.9473], ["O", "4e", 0.3858, 0.0996, 0.1724], ["O", "4e", 0.4283, 0.0646, 0.6703], ["O", "4e", 0.4695, 0.1761, 0.9772]], "relaxed_in": "r²SCAN", "starting_structure": "a calculated one from the Materials Project"}, "values": {"gap_slope_with_pressure_meV_per_GPa": null, "gap_slope_with_log_volume_eV": null, "least_direct_gap_slope_with_log_volume_eV": null, "hydrostatic_bulk_modulus_GPa": 66.6}, "ground_state": {"method": "r²SCAN", "program": "dft", "energy_above_hull_meV_per_atom": 0, "band_gap_eV": 3.13, "band_gap_with_spin_orbit_eV": 3.12, "magnetic_order": "none"}, "notes_on_the_results": {"notes": ["With 2% less and more volume (steps of 0.02 in ln V), and the shape and atoms relaxed, the pressure changes by +1.40 and −1.27 GPa, which is a bulk modulus of 66.6 GPa. Each 1% of volume changes a by 0.43%, b by 0.05% and c by 0.52%, and the angles too.", "The r²SCAN gap changes by −42 meV when squeezed and by +56 meV when stretched. Those make no single slope. The squeezed side alone gives a dE/d ln V of 2.10 eV and the stretched side 2.78, and neither counts as a result.", "The least direct gap changes by −42 meV when squeezed and by +56 meV when stretched. Those make no single slope. The squeezed side alone gives a dE/d ln V of 2.10 eV and the stretched side 2.78, and neither counts as a result."]}, "run_times": {"this_property": ["r²SCAN relaxation in a fixed cell, 9 runs (64 atoms, 48 k-points): from 45 s (1 step) to 3.1 min (9 steps) on 16 vCPUs (AMD EPYC), summing to 21 min.", "r²SCAN single point with band energies, 3 runs (64 atoms): from 33 s (16 k-points, bands at 36 k-points) to 42 s (20 k-points, bands at 40 k-points) on 16 vCPUs (AMD EPYC), summing to 1.9 min.", "Together these used 6.0 vCPU-hours."]}}